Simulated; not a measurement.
{"formula": "TiRh3", "space_group": "Pm-3m", "property": "sound speeds, the Debye temperature, and rough estimates of the thermal conductivity", "method": {"name": "Christoffel's equation for sound, starting from the crystal as relaxed in LDA", "program": "dft", "run_in": "LDA", "by_quantity": ["Debye temperature, longitudinal speed of sound, transverse speed of sound: LDA, from the elastic constants"], "in_general": "The elastic constants, from strained cells in the ground state's own method, give the speeds and the Debye temperature. Cahill's model gives the conductivity of a glass, and Slack's formula a rough one for the crystal, with no scattering calculated and the anharmonicity guessed from Poisson's ratio. In our test on 51 measured crystals, with r²SCAN's elastic constants, Slack's was typically off by a factor of 2.6, either way. The ground state's own program gives the stresses. Our own scripts fit the elastic constants to them, and apply the published formulas."}, "structure": {"cell": {"a": 3.77}, "sites": [["Ti", "1a", 0, 0, 0], ["Rh", "3c", 0, 0.5, 0.5]], "relaxed_in": "LDA", "starting_structure": "a measured one from the Crystallography Open Database"}, "values": {"longitudinal_sound_speed_of_a_polycrystal_in_km/s": 6.6, "shear_sound_speed_of_a_polycrystal_in_km/s": 3.7, "Debye_mean_of_the_sound_speeds_in_km/s": 4.09, "highest_sound_speed_in_any_direction_in_km/s": 7.03, "lowest_sound_speed_in_any_direction_in_km/s": 3.02, "acoustic_impedance_of_a_polycrystal_in_MRayl": 73.0, "Debye_temperature_from_the_elastic_constants_in_K": 512, "least_lattice_thermal_conductivity_at_300_K_by_Cahill's_model_in_W/(m_K)": 1.15, "lattice_thermal_conductivity_at_300_K_by_Slack's_formula_in_W/(m_K)": null}, "notes_on_the_results": {"notes": ["Sound, from the elastic constants by the DFT code's LDA: in a polycrystal 6.60 km/s lengthwise and 3.70 in shear, from a bulk modulus of 280 GPa, a shear modulus of 152 GPa and a density of 11.05 g/cm³. Its acoustic impedance is 73.0 MRayl.", "The three waves' speeds in km/s are 6.12, 4.25 and 4.25 along a. Over all directions they range from 3.02 to 7.03.", "Debye temperature: 512 K, from a mean speed of 4.09 km/s, which is over the single crystal's directions and weights the slowest waves most.", "Cahill's model gives 1.15 W/(m K) at 300 K for the conductivity that its lattice would have as a glass, which is roughly the least that it could have.", "In LDA it is a metal, whose electrons carry and scatter heat, so Slack's estimate is left out."]}, "run_times": {"this_calculation": ["LDA relaxation in a fixed cell for the elastic constants, 2 runs (4 atoms, 20×20×20 k-mesh, 1 step): 6 to 7 s each on 16 vCPUs (AMD EPYC)."]}}